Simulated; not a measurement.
{"step": "CH2C(CH)C(CH2)O* → CH2C(C)C(CH2)O* + H*", "face": "Ru(10-11)", "about": "Part of a network of reactions for the thermal atomic layer deposition of Ru on itself. The slab was cut from the crystal at rev-vdW-DF2's lattice (a = 2.711, c = 4.276 Å), and is 6.5 Å thick, with its lowest 50% of atoms held. In rev-vdW-DF2 its surface energy is 10% above that of the lowest face that was tried, (0001). In rev-vdW-DF2's tests of this slab with Cl, CO and an adatom, a finer k-mesh than the energies' moved an energy of adsorption by up to 0.02 eV (1.0%), a wider cell (where the site was the same) by 0.008 eV (0.4%), and more held layers by 0.09 eV (4.8%), where the percentages are of those energies' mean size.", "method": "Plane-wave PAW DFT in our DFT code. rev-vdW-DF2 made the structures and vibrations, from starts that learned potentials proposed, and r²SCAN+rVV10, optB88-vdW and RPBE are single points on those structures. optB88-vdW is close kin to rev-vdW-DF2, so their agreement shows little, and RPBE has no dispersion, so it binds large fragments too weakly. A star marks what is adsorbed. Each fragment is alone in its cell on a clean face, where a film that grows is crowded and rough. Energies are electronic, with no zero-point energy unless they say so. The slab is Ru56, with its lowest 28 atoms held, in a cell of 0.93 nm² by 22.5 Å, with a dipole correction. Its k-mesh is 2×2 shifted for structures and 3×3 for energies, which are extrapolated from a Gaussian smearing of 0.2 eV. Each energy had a search for lower electronic states. rev-vdW-DF2's also tested for a magnet, and the other methods have spin only where it found one. Wavenumbers are with the slab held still, so by the reduced mass the stretch of a bond to one of its atoms is too low, by up to about half where that atom is much the lighter. Reactants and products are each at their lowest found, and apart, from runs that aren't among those timed here. Atoms count as bonded within 1.22 times the sum of their covalent radii plus 0.1 Å, and hollows of different stacking aren't told apart.", "search": "The learned potential PET-MAD began 18 scans and 40 guesses with the bonds half made, and refined the lowest, which it also tried at 24 other places. Another learned potential climbed from 32 copies of the lowest tops. DFT tried 3 of the lowest paths, and a lower one may exist. Moves between sites and conformers are taken to be faster than the step. One calculator jumped between all these structures, which is the likely cause of any warning on its trajectory's energy.", "known_errors": ["Against 15 barriers of small molecules on Ru, Rh, Ir and NiAl, derived from measurements (three are those of functionals that match molecular beams, one of them RPBE), the mean absolute error was 0.41 eV (46% of the mean size) in rev-vdW-DF2, 0.50 (55%) in r²SCAN+rVV10, 0.35 (39%) in optB88-vdW and 0.16 (18%) in RPBE. On average rev-vdW-DF2 put the 7 from the gas 0.56 eV (77%) too low, the 5 splittings on the surface 0.29 eV (31%) too low and the 3 recombinations 0.28 eV (22%) too high. In rev-vdW-DF2, 29 differences between them of over 0.2 eV (0.87 on average) were 58% off, and 86% had the right sign. So rev-vdW-DF2 missed our pass mark (0.2 eV and 25%, with differences under 50% off and 85% right in sign). RPBE met it. Trends between faces are barely tested. No measured case had a halogen, a precursor or a large ligand, or was on Mo or a silicide.", "A random 162 steps were searched again on PET-MAD alone, about three times as hard and from another seed. In rev-vdW-DF2 its top was over 0.1 eV lower (about 14% of a typical barrier) in 24, and that much higher in 11. Only 10 of the lower ones were converged saddles that lead to the products, and those were at most 0.5 eV lower.", "As a test of the program alone, VASP made r²SCAN+rVV10 single points on the same structures for 1099 steps of smaller fragments without spin. Its barriers differed from our DFT code's by a mean 0.004 eV (0.6% of their mean size), and by at most 0.03."], "outcome": "The top is a saddle that was converged on DFT's forces, with a negative curvature along its mode. DFT relaxations from its two sides gave the structures before and after it. Those could stop at 0.05 eV/Å, so either may be a shelf and no true minimum.", "top_above_the_reactants_eV": {"rev-vdW-DF2": 0.52, "r²SCAN+rVV10": 0.52, "optB88-vdW": 0.6, "RPBE": 0.58, "range": "0.08 eV, 14% of their mean size (0.08 eV without RPBE)"}, "reaction_energy_eV": {"rev-vdW-DF2": -0.48, "r²SCAN+rVV10": -0.51, "optB88-vdW": -0.36, "RPBE": -0.32, "range": "0.19 eV, 46% of their mean size (0.15 eV without RPBE)", "signs": "agree"}, "rates": {"about": "By transition-state theory, at kT/h over the highest in free energy of the top and the two sides, with no tunnelling, diffusion or count of equivalent paths. Where two fragments meet, a constant is per site, and is to be multiplied by both coverages. The adsorbate's atoms vibrate harmonically on a rigid slab, with imaginary modes and those under 50 cm⁻¹ raised to that, which understates the entropy of what is loosely bound.", "°C": [200, 300, 400], "forward": {"rev-vdW-DF2_zero_point_change_to_the_top_eV": -0.15, "rev-vdW-DF2_prefactor_over_the_top_at_300_°C_per_s": "1.9e+13", "log10_rate_constant_per_s": {"rev-vdW-DF2": [9.3, 10.0, 10.6], "r²SCAN+rVV10": [9.2, 10.0, 10.6], "optB88-vdW": [8.4, 9.3, 10.0], "RPBE": [8.6, 9.5, 10.1], "range": [0.9, 0.7, 0.6], "range_without_RPBE": [0.9, 0.7, 0.6]}}, "backward": {"rev-vdW-DF2_zero_point_change_to_the_top_eV": 0.0, "rev-vdW-DF2_prefactor_over_the_top_at_300_°C_per_s": "2.2e+13", "log10_rate_constant_per_s": {"rev-vdW-DF2": [2.6, 4.6, 5.9], "r²SCAN+rVV10": [2.3, 4.3, 5.7], "optB88-vdW": [3.0, 4.9, 6.2], "RPBE": [3.7, 5.4, 6.6], "range": [1.4, 1.1, 0.9], "range_without_RPBE": [0.7, 0.6, 0.5]}}}, "in_rev-vdW-DF2": {"apart": {"CH2C(CH)C(CH2)O*": "C to 3 Ru; C to 1 Ru (×3); O to 2 Ru", "CH2C(C)C(CH2)O*": "C to 4 Ru; C to 1 Ru (×4); O to 2 Ru", "H*": "H to 3 Ru"}, "along_the_path": {"before": {"eV_against_the_top_on_the_structures_mesh": -0.45, "parting_C1–H2_Å": 1.11, "bonded": "C to 2 Ru; C to 1 Ru (×4); O to 1 Ru"}, "top": {"eV_against_the_top_on_the_structures_mesh": 0.0, "parting_C1–H2_Å": 1.52, "bonded": "C to 3 Ru; H to 1 Ru; C to 1 Ru (×4); O to 1 Ru"}, "after": {"eV_against_the_top_on_the_structures_mesh": -0.77, "parting_C1–H2_Å": 3.04, "bonded": "C to 4 Ru; H to 2 Ru; C to 1 Ru (×3); C to 2 Ru; O to 1 Ru"}}, "at_the_top": {"bonds_to_the_slab_Å": {"C1–Ru(s)": [1.99, 2.05, 2.46], "H2–Ru(s)": [1.71], "C3–Ru(s)": [2.23], "C4–Ru(s)": [2.21], "C7–Ru(s)": [2.39], "C8–Ru(s)": [2.23], "O11–Ru(s)": [2.04]}, "own_bonds_Å": {"C1–C3": 1.45, "C3–C4": 1.44, "C3–C7": 1.49, "C7–C8": 1.44, "C7–O11": 1.32}, "bader_charge_e": -1.12, "bader_charges_e": {"C1": -0.43, "C3": -0.07, "C4": -0.14, "C7": 0.61, "C8": -0.19, "O11": -1.05}, "work_function_eV": {"clean": 5.2, "with_it": 4.76}, "d_band_centre_of_the_bonded_atoms_when_clean_eV": -1.38, "largest_move_of_a_slab_atom_Å": 0.14, "wavenumbers_cm-1": "793i 98 134 188 269 318 338 351 395 418 442 488 549 618 647 678 724 767 903 918 954 990 1138 1259 1274 1297 1384 1400 1710 2847 3022 3065 3111", "structure_Å": "C1 0.00 0.00 1.08; H2 -0.82 -1.09 1.76; C3 1.22 0.37 1.78; C4 1.52 1.76 2.00; H5 2.47 1.98 2.49; H6 0.69 2.43 2.24; C7 2.32 -0.61 1.91; C8 2.11 -2.04 1.86; H9 1.19 -2.47 2.26; H10 3.01 -2.60 2.17; O11 3.54 -0.13 2.04; Ru(s) 1.59 1.38 -0.18; Ru(s) -1.09 1.39 0.03; Ru(s) -1.02 -1.40 0.09; Ru(s) 1.66 -1.43 -0.24; Ru(s) 3.95 0.00 0.05"}}, "run_times": ["a search for a fragment's poses with the learned potential PET-MAD (67 atoms): 376 s on 16 vCPUs (Intel Xeon).", "a search for a step's saddles with the learned potential PET-MAD (67 atoms): 780 s on 16 vCPUs (AMD EPYC).", "rev-vdW-DF2 search for a saddle and its ends in our DFT code, with the learned potential PET-MAD choosing the steps (67 atoms): 640 s on 16 vCPUs (AMD EPYC).", "rev-vdW-DF2 relaxation of a slab in our DFT code (56 atoms): 27 s on 16 vCPUs (AMD EPYC).", "rev-vdW-DF2 single point on a slab in our DFT code, with a search for lower electronic states, 3 runs (56 to 67 atoms): 19 to 721 s each on 16 vCPUs (AMD EPYC, Intel Xeon).", "r²SCAN+rVV10 single point on a slab in our DFT code, with a search for lower electronic states, 2 runs (56 to 67 atoms): 134 to 152 s each on 16 vCPUs (AMD EPYC).", "optB88-vdW single point on a slab in our DFT code, with a search for lower electronic states, 2 runs (56 to 67 atoms): 45 s each on 16 vCPUs (AMD EPYC).", "RPBE single point on a slab in our DFT code, with a search for lower electronic states, 2 runs (56 to 67 atoms): 42 to 65 s each on 16 vCPUs (Intel Xeon).", "searches for saddles and their ends with a learned potential, and not DFT (67 atoms): 19 s on one shared H100.", "rev-vdW-DF2 force constants of an adsorbate by finite differences in our DFT code, 2 runs (67 atoms): 365 to 466 s each on 16 vCPUs (AMD EPYC)."]}